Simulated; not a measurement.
{"formula": "BaZrS3", "space_group": "Pnma", "property": "the gap and the moments in HISS, a hybrid with two range separations", "method": {"name": "a middle-range hybrid, starting from the crystal as relaxed in r²SCAN+rVV10", "program": "dft", "run_in": "HISS", "in_general": "HISS has exact exchange only at middle range (Lucero et al., 2012). Spin–orbit coupling and zero-point motion are left out. Allowing for those, in our tests it usually beat HSE06 in main-group semiconductors above 1.5 eV (tetrahedral ones mostly within 0.3), copper and silver halides, and wide-gap ionic crystals, though there it stays too narrow. Narrower gaps were too wide, and transition-metal oxides' by up to 3 eV. The DFT code gives the levels and the moments, and our own scripts find the band edges among them.", "caveats": ["The authors of HISS fitted its three parameters partly to the band gaps of a small set of solids, and this crystal may have been among them."]}, "notes": ["The DFT code calculated the crystal as relaxed in r²SCAN+rVV10, with no atom moved, in HISS, which has exact exchange only at middle range, on PBE: at most 36%, where two electrons are 0.8 Å apart, and none where they meet or are far apart."], "values": {"band_gap_by_HISS_in_eV": 2.24, "excess_of_the_least_direct_gap_over_the_band_gap_by_HISS_in_eV": 0}, "structure": {"cell": {"a": 7.098, "b": 9.993, "c": 7.011}, "sites": [["Ba", "4c", 0.0467, 0.25, 0.4902], ["Zr", "4a", 0, 0, 0], ["S", "4c", 0.4951, 0.25, 0.5633], ["S", "8d", 0.2105, 0.533, 0.7105]], "relaxed_in": "r²SCAN+rVV10", "starting_structure": "a calculated one from the Materials Project"}, "notes_on_the_results": {"notes": ["Band gap (HISS): 2.24 eV, direct, at Γ. The valence bands are as high at the zone-boundary point k = (0.5, 0, 0.5), to within 0.01 eV. r²SCAN+rVV10's own gap is 1.33 eV, and direct. Here k is in the reciprocal axes of the conventional cell."]}, "run_times": {"this_calculation": ["HISS single point with band energies (20 atoms, 32 k-points, bands at 4 k-points): 87 s on 32 vCPUs (AMD EPYC)."]}}